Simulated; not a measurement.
{"formula": "Cs4PbNp3O12", "space_group": "Im-3m", "property": "refractive index and optical absorption", "method": {"name": "r²SCAN by independent particles, moved to HSE06's gap, without excitons, local fields, phonons or spin–orbit coupling", "program": "dft", "known_error": "We have no test on magnets, and in our tests on 54 other crystals with direct gaps over 1.2 eV, it missed the refractive index measured below the gap by 3% on average."}, "notes": ["In a magnet one shift for all transitions is crude, and those within an ion's own shell, which colour many such crystals, are missing. With Pb and Np, spin–orbit coupling could lower the edge by anything from almost nothing to about 1.2 eV, and no value from this spectrum is corrected for that. If p, d or f levels of Pb and Np form a band edge, spin–orbit coupling mixes them, which can brighten a weak or forbidden transition, though not one that parity forbids. r²SCAN misplaces the f levels of Np, so the transitions from or to them are unreliable.", "Spin–orbit coupling, which is left out, splits a partly filled f shell, and may change the gap and this spectrum markedly.", "The onsets share the error of HSE06's gap. We have no test on such magnets, and in our tests on four magnetic dioxides of actinides HSE06 missed the measured gap by 0.3 eV on average.", "The remaining notes are on the crystal's structure and ground state.", "A partly filled 5f shell has several states in r²SCAN, and a calculation can end in one that is up to 0.1 eV per atom above the lowest, with another gap and another ranking of the magnetic orders.", "The ground state's moments on neptunium are the spins alone, without the orbital moments that spin–orbit coupling brings. The real moments on neptunium, and their order, may be quite different, or they may vanish.", "r²SCAN puts the filled 5f levels of neptunium too high and the empty ones too low, so the real gap may be much wider than r²SCAN's, as it was by 1.5 to 2 eV in our tests of three dioxides.", "With spin–orbit coupling a gap in r²SCAN is usually too narrow, so it needn't be nearer the real one than the gap without.", "r²SCAN can choose the wrong magnetic order, or give one to a crystal that really has none."], "caution": "The crystal's structure or ground state is in some doubt; see the notes after the results.", "structure": {"cell": {"a": 8.864}, "sites": [["Cs", "8c", 0.25, 0.25, 0.25], ["Pb", "2a", 0, 0, 0], ["Np", "6b", 0, 0.5, 0.5], ["O", "12d", 0.25, 0, 0.5], ["O", "12e", 0.285, 0, 0]], "relaxed_in": "r²SCAN", "starting_structure": "a calculated one from the Alexandria database"}, "values": {"refractive_index_at_long_wavelengths": 2.16, "electronic_permittivity": 4.67, "refractive_index_at_589_nm": 2.25, "abbe_number": 18, "onset_of_direct_absorption_at_1_per_μm_eV": 3.84, "onset_above_band_gap_eV": 0.56, "onset_of_direct_absorption_at_10_per_μm_eV": 3.93, "direct_absorption_at_589_nm_per_μm": 0, "efficiency_of_an_ideal_solar_cell_0.5_μm_thick_by_direct_absorption_percent": 0.2}, "ground_state": {"method": "r²SCAN", "program": "dft", "energy_above_hull_meV_per_atom": 22, "magnetic_order": "antiferromagnetic"}, "notes_on_the_results": {"notes": ["Every transition is moved up by 1.66 eV, which makes the least direct gap 3.38 eV, as in HSE06. The band gap in HSE06 is 3.28 eV, and without phonons nothing is absorbed between the two.", "The transition across r²SCAN's least direct gap is forbidden or nearly so: its Kane energy 2|p|²/m is under 0.01 eV. The first transition at that point whose mean Kane energy is 1 eV or more lies 0.62 eV higher.", "Direct absorption that is under 1 per μm, but can still matter in a thick piece, begins at the least direct gap of 3.38 eV.", "Up to 10 eV, the mean ε₂, smoothed by 0.1 eV, has 5 peaks, of which the lowest in energy and the most prominent are 5.0 at 4.2 eV, 3.8 at 4.9 eV, 4.4 at 5.6 eV and 5.0 at 6.3 eV.", "The remaining notes are on the crystal's structure and ground state.", "The ground state's band edges weren't searched for again with spin–orbit coupling, so its gap with that may be too wide."]}, "run_times": {"this_property": ["HSE06 single point with band energies, 2 runs (40 atoms, 3×3×3 k-mesh, bands at 3 k-points, spin-polarised): 11 min each on 32 vCPUs (Intel Xeon).", "PBEsol+U single point, 2 runs (40 atoms, 4 k-points, spin-polarised): 32 to 44 s each on 4 vCPUs (Intel Xeon).", "PBEsol+U search for the lowest filling of the orbitals (40 atoms, 4 k-points, spin-polarised, light settings): 56 s on 4 vCPUs (Intel Xeon).", "r²SCAN single point with independent-particle optics, 2 runs (40 atoms, 54 k-points, spin-polarised): 68 s (1 k-point for the optics, 133 empty bands) and 50 min (211 empty bands, k·p interpolation between the k-points) on 16 vCPUs (Intel Xeon).", "Together these used 25 vCPU-hours."]}}